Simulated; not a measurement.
{"formula": "Ca3SiO5", "space_group": "R3m", "property": "point defect", "of": {"defect": "O vacancy", "site_is_one_of": [["O", "3a", 0, 0, 0.0656], ["O", "3a", 0, 0, 0.2909], ["O", "3a", 0, 0, 0.3862], ["O", "3a", 0, 0, 0.5955], ["O", "3a", 0, 0, 0.8141], ["O", "3a", 0, 0, 0.9413], ["O", "9b", 0.1256, 0.8744, 0.6833], ["O", "9b", 0.2061, 0.7939, 0.8747], ["O", "9b", 0.2084, 0.7916, 0.1393]]}, "method": {"name": "HSE06 supercell at one k-point, with the atoms held where r²SCAN left them after a search in PBEsol, and corrected for its size", "program": "VASP 6.6.1, with our DFT code for the band gap and the permittivities, and pydefect 0.10.1 for the correction", "known_error": "Seven anion vacancies' levels were 0.5 eV from measured ones on average."}, "notes": ["The remaining notes are on the crystal's structure and ground state.", "The gap in r²SCAN is typically 20 to 30% too narrow, by our tests."], "caution": "Some of these results are doubtful; see the notes after them.", "structure": {"cell": {"a": 7.028, "c": 25.459}, "sites": [["Ca", "9b", 0.158, 0.842, 0], ["Ca", "9b", 0.1745, 0.8255, 0.5463], ["Ca", "9b", 0.1749, 0.8251, 0.7792], ["Si", "3a", 0, 0, 0.2274], ["Si", "3a", 0, 0, 0.4492], ["Si", "3a", 0, 0, 0.6609], ["O", "3a", 0, 0, 0.0656], ["O", "3a", 0, 0, 0.2909], ["O", "3a", 0, 0, 0.3862], ["O", "3a", 0, 0, 0.5955], ["O", "3a", 0, 0, 0.8141], ["O", "3a", 0, 0, 0.9413], ["O", "9b", 0.1256, 0.8744, 0.6833], ["O", "9b", 0.2061, 0.7939, 0.8747], ["O", "9b", 0.2084, 0.7916, 0.1393]], "relaxed_in": "r²SCAN", "starting_structure": "a calculated one from the Materials Project"}, "values": {"host_band_gap_eV": 5.29, "stable_charges": [2, 1, 0], "further_charges_may_be_stable": true, "transition_levels": [{"charges": "+2/+1", "above_valence_band_eV": 3.61, "below_conduction_band_eV": 1.67}, {"charges": "+1/0", "above_valence_band_eV": 4.34, "below_conduction_band_eV": 0.94}]}, "ground_state": {"method": "r²SCAN", "program": "our DFT code", "energy_above_hull_meV_per_atom": 60, "magnetic_order": "none"}, "notes_on_the_results": {"notes": ["The perfect crystal gains by a distortion that a defect or a carrier set off in another calculation, so it is probably unstable at 0 K, and these numbers are for the undistorted form.", "Charges from +2 to 0 were calculated, in a supercell of 108 atoms whose images lie 11.7 Å apart. There, at one mean-value k-point, away from Γ, VASP relaxed eight defect structures with PBEsol, and then, with r²SCAN, the best at each charge that the defect held. A relaxation stops, often at its first step in the second functional, once it is predicted to gain under 4 meV more in the first or 8 meV in the second, and that gain is counted. One that runs out of steps may have up to 50 meV left. The size correction (after Kumagai and Oba) uses a static permittivity of 11.5 to 16.6 by axis. Of the nine sites that O has, only three were calculated.", "VASP then ran HSE06 on three of the defect's structures and on the perfect cell, with the atoms held. Those are the states that were stable in r²SCAN or might become so, and the hybrid hasn't tested any other charge. The valence-band top is the perfect cell's highest level, moved by r²SCAN's step from its k-point to the true top, and the gap of 5.3 eV is HSE06's by our DFT code.", "As the Fermi level rises through the gap, the defect's charge goes from +2 to +1, then 0. (+2/+1) lies 3.61 eV above the valence-band top and 1.67 eV below the conduction-band bottom. (+1/0) lies 4.34 eV above the valence-band top and 0.94 eV below the conduction-band bottom. No negative state was found to be stable in the gap.", "Counting from the valence-band top, the study from r²SCAN's energies, in the same gap, has (+2/+1) at 3.55 eV; (+1/0) at 4.35 eV.", "At a charge of +2, its 6 nearest Ca (at first 2.43 to 2.49 Å away) move about 0.25 Å outwards. At a charge of +1, with one unpaired electron, its 6 nearest Ca (at first 2.43 to 2.49 Å away) move about 0.2 Å outwards. At a charge of 0, its 6 nearest Ca (at first 2.43 to 2.49 Å away) move about 0.1 Å outwards.", "It didn't settle on every site, so a lower one may have been missed. No run was made at a negative charge, since the search stops where PBEsol shows no level of the defect's own for more electrons, so such a state isn't ruled out.", "HSE06 often makes so wide a gap too narrow, by a few tenths of an eV or, in the widest, by over 2 eV, so levels may lie further from one edge or both than is given, and one just inside the true gap may be missed.", "The remaining notes are on the crystal's structure and ground state.", "Another structure of this formula, one from the Materials Project in space group P-1, lies 44 meV per atom below the crystal."]}, "run_times": {"this_property": ["Our DFT code, r²SCAN single point (27 atoms, 36 k-points): 14 s on 4 vCPUs (AMD EPYC).", "Our DFT code, HSE06 single point (27 atoms, 16 k-points): 39 s on 16 vCPUs (AMD EPYC).", "Our DFT code, r²SCAN single point with band energies (27 atoms, 4×4×4 k-mesh, bands at 4 k-points): 22 s on 4 vCPUs (AMD EPYC).", "Our DFT code, r²SCAN DFPT Γ-point phonons, permittivity and Born charges with their ground state (27 atoms, 36 k-points, further k-points of its own for the field's response): 64 s on 16 vCPUs (AMD EPYC).", "pydefect, finite-size charge corrections, 10 runs: 2 to 3 s each on 4 vCPUs (AMD EPYC), summing to 25 s.", "Its runs, timed or not, include those on the perfect crystal, and the semilocal search for the defect's structures."]}}